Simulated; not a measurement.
{"formula": "PdS2", "space_group": "Pbca", "property": "relaxed structure and ground state", "method": {"name": "PBE", "program": "dft", "in_general": "The crystal is relaxed with density functional theory in a plane-wave PAW code, using PBE, a GGA functional, with spin. DFT starts from a learned potential's guess (PET-MAD or PET-OMat) where that lies near the starting structure, and from the starting structure too where the guess goes far. A few collinear magnetic orders are tried wherever a moment survives, and the relaxation keeps the starting symmetry unless such an order lowers it. All this is at 0 K, for perfectly ordered crystals, without zero-point energy, spin–orbit coupling, a Hubbard U or long-range dispersion forces."}, "values": {"volume_Å3_per_atom": 22.51, "density_g_per_cm3": 4.19, "formation_energy_eV_per_atom": -0.29, "band_gap_eV": 0.71, "least_direct_gap_eV": 1.36, "magnetic_order": "none"}, "structure": {"cell": {"a": 5.492, "b": 5.585, "c": 8.806}, "sites": [["Pd", "4a", 0, 0, 0], ["S", "8c", 0.1053, 0.1115, 0.4286]], "relaxed_in": "PBE", "starting_structure": "a measured one from the Crystallography Open Database", "before_relaxation": {"space_group": "Pbca", "cell": {"a": 5.46, "b": 5.541, "c": 7.531}, "sites": [["Pd", "4a", 0, 0, 0], ["S", "8c", 0.107, 0.112, 0.425]]}}, "measured": ["Measured at an unlisted temperature: a = 5.460 Å, b = 5.541 Å and c = 7.531 Å (Grønvold and Røst, Acta Crystallographica 10, 329, 1957; COD 2310589). The relaxed volume is 18.6% larger. In the measured cell, the relaxed fractional coordinates put every atom within 0.03 Å of its measured place."], "notes_on_the_results": {"notes": ["Relaxed PdS₂: space group Pbca, 12 atoms in the primitive cell, 22.51 Å³ per atom, 4.19 g/cm³", "Neighbours: Pd has 4 S (2 at 2.33 and 2 at 2.34 Å) [PdS₄ square, angles 87 to 93°]. S has 1 S at 2.11 Å and 2 Pd at 2.33 and 2.34 Å. The shortest Pd–Pd distance is 3.92 Å.", "The strongest bonds, judged by their lengths, form layers, and the shortest contact between those is Pd–S at 3.87 Å.", "Formation energy: −0.290 eV per atom, from fcc Pd (space group Fm-3m) and orthorhombic S₈ (space group Fddd).", "Magnetism: no moments survive from a start with parallel spins.", "Band gap (PBE): 0.71 eV, indirect, from Γ to a point near k = (0.4, 0.47, 0). The least direct gap is 1.36 eV, at a point near k = (0.33, 0, 0). Here k is in the reciprocal axes of the conventional cell."]}, "run_times": {"this_calculation": ["PBE single point, 2 runs (12 atoms): 6 s (36 k-points, spin-polarised) and 8 s (192 k-points) on 4 vCPUs (AMD EPYC).", "PBE relaxation, 2 runs (12 atoms): 12 s (64 k-points, 2 steps) and 62 s (72 k-points, 13 steps) on 4 vCPUs (AMD EPYC).", "PBE relaxation (12 atoms, 150 k-points, 2 steps): 5 s on 16 vCPUs (AMD EPYC).", "PBE single point with band energies (12 atoms, 90 k-points, bands at 108 k-points): 4 s on 16 vCPUs (AMD EPYC).", "PBE single point with band energies, 2 runs (12 atoms, 90 k-points): 6 s (bands at 10 k-points) and 8 s (bands at 21 k-points) on 4 vCPUs (AMD EPYC).", "Together these used 9.2 vCPU-minutes."]}}